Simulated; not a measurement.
{"formula": "Ba8Pd5Au", "space_group": "I-4", "property": "relaxed structure and formation energy", "method": {"name": "r²SCAN", "program": "dft", "known_error": "On alloys and other crystals with few anions or none in our tests, it missed measured formation enthalpies by 0.05 eV per atom and volumes by 1.5% on average. Its competing phases and elements may have used any of our builds. Put on one zero, their energies agreed within 0.13 meV per atom in nine of ten, but about one magnetic run in fifty ended in another state."}, "notes": ["A learned potential took the relaxation's first steps, and DFT finished it. No distortion of lower symmetry was looked for, except any that an order of spins or orbitals brings, so the crystal may be unstable against one.", "The values with spin–orbit coupling rest on a further run, with no atom moved. All the others leave it out.", "The hull is built from a list of measured and predicted phases of these elements, in the same method. Most of those were relaxed by a learned potential and then loosely by DFT, which in a few left the potential's cell as it was.", "In our tests the cohesive energies of 22 transition metals missed by 0.4 eV per atom on average, and a compound carries its elements' errors in proportion.", "The states at the Fermi level are averaged over about 0.1 eV.", "A label such as Ba1 counts that element's sites, in the structure's order.", "The formation energy is relative to bcc Ba, fcc Pd (ferromagnetic in r²SCAN, unlike the real metal; the moments lower that metal by about 10 meV per Pd atom) and fcc Au.", "Our list of phases has no other structure of this formula, so none was compared."], "structure": {"cell": {"a": 9.887, "c": 9.804}, "sites": [["Ba", "8g", 0.0601, 0.3097, 0.9349], ["Ba", "8g", 0.0653, 0.1825, 0.3158], ["Pd", "2a", 0, 0, 0], ["Pd", "8g", 0.1277, 0.2482, 0.6259], ["Au", "2c", 0, 0.5, 0.25]], "relaxed_in": "r²SCAN", "before_relaxation": {"source": "a calculated one from the Alexandria database", "space_group": "I-4", "cell": {"a": 9.989, "c": 9.919}, "sites": [["Ba", "8g", 0.0612, 0.3103, 0.9353], ["Ba", "8g", 0.0656, 0.1821, 0.3144], ["Pd", "2a", 0, 0, 0], ["Pd", "8g", 0.1278, 0.2484, 0.6255], ["Au", "2c", 0, 0.5, 0.25]]}}, "values": {"formation_energy_eV_per_atom": -0.542, "energy_above_hull_meV_per_atom": 17, "cohesive_energy_eV_per_atom": 3.42, "band_gap_eV": 0.0, "states_at_fermi_level_per_eV_per_atom": 0.66, "unenhanced_sommerfeld_coefficient_mJ_per_K2_per_mol_of_atoms": 1.56, "density_g_per_cm3": 6.33, "volume_Å3_per_atom": 34.23, "magnetic_order": "none", "formation_energy_with_spin_orbit_eV_per_atom": -0.538, "band_gap_with_spin_orbit_eV": 0.0, "states_at_fermi_level_with_spin_orbit_per_eV_per_atom": 0.66, "dimensions_of_bonding": 3, "is_polar": false, "nearest_neighbours_Å": {"Ba–Pd": 3.16, "Ba–Au": 3.27}, "neighbours": {"Ba1": "5 Pd (3 at 3.16 to 3.20 and 2 at 3.65 to 3.72 Å), 1 Au at 3.67 Å and 3 Ba (1 at 3.88, 1 at 3.94 and 1 at 3.95 Å)", "Ba2": "5 Pd (2 at 3.17 to 3.20 and 3 at 3.61 to 3.64 Å), 1 Au at 3.27 Å and 3 Ba (1 at 3.83, 1 at 3.88 and 1 at 3.94 Å)", "Pd1": "8 Ba (4 at 3.18 and 4 at 3.64 Å)", "Pd2": "8 Ba (4 at 3.16 to 3.20 and 4 at 3.61 to 3.72 Å)", "Au": "8 Ba (4 at 3.27 and 4 at 3.67 Å)"}, "lowest_mixture_of_other_formulas": [{"formula": "Ba2Pd", "space_group": "R3m", "share_of_atoms": 0.429, "formation_energy_eV_per_atom": -0.452, "structure_is_from": "OQMD"}, {"formula": "BaPd", "space_group": "P6_3/mmc", "share_of_atoms": 0.286, "formation_energy_eV_per_atom": -0.589, "structure_is_from": "the Materials Project"}, {"formula": "Ba2PdAu", "space_group": "P2_1/m", "share_of_atoms": 0.286, "formation_energy_eV_per_atom": -0.693, "structure_is_from": "OQMD"}], "energy_above_that_mixture_meV_per_atom": 17}, "notes_on_the_results": {"notes": ["The relaxed crystal is itself among the listed phases, one from Alexandria.", "No lower state came from starting with parallel spins."]}, "run_times": {"relaxation_and_ground_state": ["The learned potential PET-MAD, first guess at the structure, which DFT may not use (14 atoms): 12 s on 4 vCPUs (Intel Xeon).", "r²SCAN single point, 4 runs (14 atoms): from 10 s (4×4×4 k-mesh, light settings) to 21 s (3×3×3 k-mesh, spin-polarised) on 4 vCPUs (AMD EPYC), summing to 65 s.", "r²SCAN single point (14 atoms, 192 k-points): 24 s on 16 vCPUs (Intel Xeon).", "r²SCAN relaxation (14 atoms, 96 k-points, 4 steps): 11 s on 16 vCPUs (AMD EPYC).", "r²SCAN single point with band energies (14 atoms, 96 k-points, bands at 89 k-points): 49 s on 16 vCPUs (Intel Xeon).", "r²SCAN single point with density of states (14 atoms, 45 k-points, 360-point k-mesh for the density of states): 16 s on 16 vCPUs (AMD EPYC).", "r²SCAN+SOC single point with density of states (14 atoms, 45 k-points, 360-point k-mesh for the density of states): 65 s on 16 vCPUs (AMD EPYC).", "Together these used 49 vCPU-minutes."]}}